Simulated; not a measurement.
{"formula": "YAmO4", "space_group": "R-3m", "property": "magnetic ground state among collinear orders", "method": {"name": "r²SCAN", "program": "dft", "known_error": "On compounds of Ce, Yb and the actinides in our tests, it told rightly whether a magnet has a net moment or is an antiferromagnet in 29 of 41, and gave moments to 30 of 43 that have no magnetic order."}, "notes": ["The moments are spins alone, and a site's is that within a sphere whose radius is about 0.4 of its atom's shortest bond.", "A label such as O1 counts that element's sites, in the structure's order.", "The values with spin–orbit coupling rest on a further run, with no atom moved and the spins started along c. All the others leave it out.", "The polarisation is averaged over about 0.1 eV.", "Nearly all the compounds of Am from which the hull is built are copies of like elements' compounds, so a missing competing phase is likelier than usual.", "A partly filled 5f shell has several states in r²SCAN, and a calculation can end in one that is up to 0.1 eV per atom above the lowest, with another gap and another ranking of the magnetic orders. In our tests against measurement, r²SCAN bound trivalent americium too weakly, by about 0.8 eV for each Am atom, and tetravalent by 0.4. So it can make americium divalent where it really isn't.", "The moments on americium are the spins alone, without the orbital moment, which opposes the spin and is usually as large or larger. The real moments on americium, and their order, may be quite different, or they may vanish.", "r²SCAN can give a metal moments that are too large, or that the real one lacks, and can choose the wrong order."], "caution": "Some of these results are doubtful; see the notes after them.", "values": {"magnetic_order": "ferromagnetic", "kind_of_order_is_decided_in_this_method": true, "net_moment_μB_per_formula_unit": 4.0, "magnetisation_T": 0.61, "site_moments_μB": {"Am": 4.16, "O1": -0.22, "O2": -0.12}, "spin_polarisation_at_fermi_level_percent": 100, "whole_band_gap_of_the_insulating_spin_eV": 3.45, "with_spin_orbit": {"sizes_of_spin_moments_μB": {"Am": 3.9, "O": 0.14}, "net_spin_moment_μB_per_formula_unit": 3.86}, "without_it_on_the_same_k_points": {"sizes_of_spin_moments_μB": {"Am": 4.16, "O": {"from": 0.12, "to": 0.22}}, "net_spin_moment_μB_per_formula_unit": 4.0}, "list_of_orders": [{"order": "parallel spins", "energy_meV_per_magnetic_atom": 0}, {"order": "spins opposed in none of the Am–Am pairs at 3.81 Å, all at 6.42 Å and none at 6.60 Å", "energy_meV_per_magnetic_atom": 9.7}, {"order": "spins opposed in 1/3 of the Am–Am pairs at 3.81 Å, 1/6 at 6.42 Å and 2/3 at 6.60 Å", "energy_meV_per_magnetic_atom": 65}, {"order": "spins opposed in 2/3 of the Am–Am pairs at 3.81 Å, 1/3 at 6.42 Å and 1/3 at 6.60 Å", "energy_meV_per_magnetic_atom": 133}]}, "structure": {"cell": {"a": 3.81, "c": 18.098}, "sites": [["Y", "3a", 0, 0, 0], ["Am", "3b", 0, 0, 0.5], ["O", "6c", 0, 0, 0.1315], ["O", "6c", 0, 0, 0.3812]], "relaxed_in": "r²SCAN", "starting_structure": "a guess, made by putting other elements into another crystal's structure, with its cell estimated from like compounds, by learned potentials and a fit to DFT's volumes"}, "ground_state": {"method": "r²SCAN", "program": "dft", "energy_above_hull_meV_per_atom": 0}, "notes_on_the_results": {"notes": ["By their coarse meshes of k-points, the list's energies can be several meV off.", "This is the lowest state found from six collinear starts. The list's distances and energies, per Am, are from rougher runs with fewer k-points, on the structure relaxed from parallel spins. With the full k-points, and relaxed only where that promised a gain, the best other state lies 9.5 meV per Am higher. The list leaves out further states, from +169 up.", "It is a half-metal, with its gap in the minority spin. r²SCAN puts the filled 5f levels of americium too high and the empty ones too low, which can close a gap, and then makes its magnetic order and spin polarisation unreliable. Such salts are usually insulators, so the real crystal may well have a gap."]}}